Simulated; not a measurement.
{"formula": "In3AlSb4", "space_group": "P-43m", "property": "barrier to an ion's migration", "of": {"ion": "Al", "charge": 3, "mechanism": "interstitial", "path": "the easiest"}, "method": {"name": "r²SCAN+rVV10 in a supercell, on paths from nudged elastic bands in the learned potential PET-MAD", "program": "The DFT code, with UPET 0.3.1 and ASE 3.30 for the paths", "known_error": "For insulators' own interstitials we have compared only four barriers with measurements, and plain r²SCAN was 0.2 to 0.4 eV too low for F in three fluorites, and 0.06 for Ag in AgBr."}, "notes": ["The values leave out spin–orbit coupling.", "The remaining notes are on the crystal's structure and ground state.", "Without spin–orbit coupling, a narrow gap in r²SCAN+rVV10 of a compound of Sb, Te, Hg or Tl can be too wide as well as too narrow.", "With spin–orbit coupling a gap in r²SCAN+rVV10 is usually too narrow, so it needn't be nearer the real one than the gap without."], "structure": {"cell": {"a": 6.427}, "sites": [["In", "3c", 0, 0.5, 0.5], ["Al", "1a", 0, 0, 0], ["Sb", "4e", 0.2415, 0.2415, 0.2415]], "relaxed_in": "r²SCAN+rVV10", "starting_structure": "an ordered model of a disordered alloy, made by putting other elements into a structure from the Materials Project or the Crystallography Open Database and relaxing it with the learned potential PET-OMat"}, "values": {"barrier_eV": null}, "ground_state": {"method": "r²SCAN+rVV10", "program": "dft", "energy_above_hull_meV_per_atom": 6, "magnetic_order": "none"}, "notes_on_the_results": {"notes": ["No barrier is given, since with the charge of Al as a simple ion, the supercell of one of the interstitial's forms has no gap left, so either that isn't its charge or the supercell is too small.", "The search ran in the learned potential PET-MAD, in a supercell of 64 atoms that repeats every 12.9 Å, with the crystal's lattice held. The interstitial is made by adding Al³⁺, against a uniform background charge. A real interstitial may take a lower charge than that.", "As the potential relaxes it, without DFT, the interstitial can rest in several forms. Form A is at (0.00, 0.00, 0.50), with 4 Sb at 2.77 Å, 2 Al at 3.26 Å and 4 In at 3.33 Å. Form B, which is 0.27 eV higher, is at (0.50, 0.50, 0.50), with 4 Sb at 2.87 Å and 6 In at 3.32 Å. Form C, which is 0.39 eV higher, is at (0.25, 0.25, 0.75), with 1 Al at 2.81 Å and 3 In at 2.96 Å.", "Energies are counted from the interstitial's lowest form, and the potential's values, with the same correction for the cell's size, are in brackets. Those, and the lengths of the hops, come from structures that the potential relaxed and DFT didn't. The interstitial's hop calculated in r²SCAN+rVV10 is one from form A to form C, of 2.75 Å along ⟨111⟩, with its saddle at 0.66 eV (0.75).", "For the lowest interstitial, DFT's energy is that of a structure which the potential relaxed and DFT didn't. The potential's own energies, on structures that it relaxed and DFT didn't, give 0.75 eV. Taken as they stand, DFT's give a path in all three directions at 0.66 eV, which includes +0.01 eV for the cell's size, from structures that the potential relaxed and DFT didn't. That figure fails a check, so it may be far off, and doesn't count as a value.", "In the supercell the potential has 0.74 eV for the saddle that limits its own easiest path, and on the same structures, with no atom moved, a second potential, PET-OMat, has 0.75 eV.", "The remaining notes are on the crystal's structure and ground state.", "Another structure of this formula, one built by analogy with a form of In₃GaSb₄, in space group I-42m, lies 5 meV per atom below the crystal."]}, "run_times": {"this_property": ["The learned potential PET-MAD, relaxations and nudged elastic bands for an interstitial's hops (65 atoms, at least 2 paths, minima and saddles relaxed again with 257 atoms): 86 s on 16 vCPUs (Intel Xeon).", "The learned potential PET-MAD, finite-difference Hessian to precondition DFT's steps, 2 runs (65 atoms): 42 to 51 s each on 4 vCPUs (Intel Xeon).", "r²SCAN+rVV10 single point, 4 runs (65 atoms, 4 k-points, charged cell): 17 to 26 s each on 16 vCPUs (AMD EPYC), summing to 84 s.", "Together these used 52 vCPU-minutes."]}}